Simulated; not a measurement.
{"formula": "RbNa2Au3P2", "space_group": "R-3m", "property": "electric field gradients and quadrupole couplings", "method": {"name": "r²SCAN", "program": "dft", "known_error": "These runs use's own PAW data, which differ from the ground state's."}, "notes": ["The gradients are for atoms at rest. Vzz is the tensor's principal value of largest size. A coupling is the size of eQVzz/h, for the isotope's tabulated quadrupole moment Q (Stone, IAEA, INDC(NDS)-0833, 2021).", "Spin–orbit coupling is left out, which can move the gradients at and beside Au. In our tests it moved some heavy elements' by next to nothing, and Bi's in Bi₂Se₃ by over half.", "The remaining notes are on the crystal's structure and ground state.", "With spin–orbit coupling a gap in r²SCAN is usually too narrow, so it needn't be nearer the real one than the gap without."], "values": {"sites": {"Rb": {"Vzz_1e21_V_per_m2": -2.8, "asymmetry": 0.0, "isotope": "87Rb", "quadrupole_coupling_size_MHz": 9.03, "highest_NQR_line_MHz": 4.52}, "Na": {"Vzz_1e21_V_per_m2": -0.3, "asymmetry": 0.0, "isotope": "23Na", "quadrupole_coupling_size_MHz": 0.746, "highest_NQR_line_MHz": 0.373}, "Au": {"Vzz_1e21_V_per_m2": -47.4, "asymmetry": 0.03, "Vzz_axis": "towards a neighbouring P", "isotope": "197Au", "quadrupole_coupling_size_MHz": 627, "highest_NQR_line_MHz": 313}, "P": {"Vzz_1e21_V_per_m2": -0.68, "asymmetry": 0.0}}}, "structure": {"cell": {"a": 5.898, "c": 19.034}, "sites": [["Rb", "3a", 0, 0, 0], ["Na", "6c", 0, 0, 0.4125], ["Au", "9d", 0.5, 0, 0.5], ["P", "6c", 0, 0, 0.2567]], "relaxed_in": "r²SCAN", "starting_structure": "a guess, made by putting other elements into another crystal's structure, and relaxing or resizing it with learned potentials"}, "ground_state": {"method": "r²SCAN", "program": "dft", "energy_above_hull_meV_per_atom": 13, "magnetic_order": "none"}, "notes_on_the_results": {"notes": ["Among the atoms of Au, Vzz lies along 3 different directions.", "By Löwdin's projections in the DFT code, Au's d orbitals hold 9.71 electrons, and dxy + dx²−y² − (dxz + dyz)/2 − dz² is +0.18, with z along the axis of Vzz. These counts move charge from anions to cations, so they compare only between sites with like neighbours, and to about 0.03 electron. A positive imbalance makes Vzz more positive, but uneven p orbitals, which aren't counted, often outweigh it.", "The gradient at Au is less sure than the known error says. Those of linear gold(I) were 11 to 38% too small, and those of square-planar gold(III) up to 1.9 mm/s off, most of all where the measured one is near zero.", "The remaining notes are on the crystal's structure and ground state.", "At its size, the gap in r²SCAN is typically 20 to 40% too narrow, by our tests, and can be under half the real one."]}, "run_times": {"this_property": ["r²SCAN single point with electric field gradients (8 atoms, 200 k-points): 19 s on 4 vCPUs (Intel Xeon).", "r²SCAN single point (8 atoms, 200 k-points): 14 s on 4 vCPUs (Intel Xeon).", "Together these used 2.2 vCPU-minutes."]}}